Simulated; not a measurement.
{"formula": "Ba3Ga(BO3)3", "space_group": "R-3", "property": "electric field gradients and quadrupole couplings", "method": {"name": "r²SCAN", "program": "dft", "known_error": "In our tests on 74 crystals, 83 quadrupole couplings of various elements lay typically 10% from the measured ones, and within 25% four times in five, though small ones can be far off."}, "notes": ["The gradients are for atoms at rest. Vzz is the tensor's principal value of largest size. A coupling is the size of eQVzz/h, for the isotope's tabulated quadrupole moment Q (Stone, IAEA, INDC(NDS)-0833, 2021). A site's number counts its element's sites in the structure's order.", "The remaining notes are on the crystal's structure and ground state.", "The gap in r²SCAN is typically 20 to 30% too narrow, by our tests."], "caution": "Some of these results are doubtful; see the notes after them.", "values": {"sites": {"Ba": {"Vzz_1e21_V_per_m2": -11.5, "asymmetry": 0.41, "isotope": "137Ba", "quadrupole_coupling_size_MHz": 65.5, "highest_NQR_line_MHz": 33.6}, "Ga1": {"Vzz_1e21_V_per_m2": -1.81, "asymmetry": 0.0, "Vzz_axis": "along c", "isotope": "69Ga", "quadrupole_coupling_size_MHz": 7.5, "highest_NQR_line_MHz": 3.75}, "Ga2": {"Vzz_1e21_V_per_m2": -0.74, "asymmetry": 0.0, "Vzz_axis": "along c", "isotope": "69Ga", "quadrupole_coupling_size_MHz": 3.04, "highest_NQR_line_MHz": 1.52}, "B": {"Vzz_1e21_V_per_m2": 2.72, "asymmetry": 0.13, "isotope": "11B", "quadrupole_coupling_size_MHz": 2.67, "highest_NQR_line_MHz": 1.34}, "O1": {"Vzz_1e21_V_per_m2": -6.37, "asymmetry": 0.5, "isotope": "17O", "quadrupole_coupling_size_MHz": 3.94, "highest_NQR_line_MHz": 1.13}, "O2": {"Vzz_1e21_V_per_m2": -8.34, "asymmetry": 0.66, "isotope": "17O", "quadrupole_coupling_size_MHz": 5.17, "highest_NQR_line_MHz": 1.45}, "O3": {"Vzz_1e21_V_per_m2": 6.73, "asymmetry": 0.91, "isotope": "17O", "quadrupole_coupling_size_MHz": 4.17, "highest_NQR_line_MHz": 1.12}}}, "structure": {"cell": {"a": 12.63, "c": 9.124}, "sites": [["Ba", "18f", 0.0381, 0.4715, 0.3025], ["Ga", "3a", 0, 0, 0], ["Ga", "3b", 0, 0, 0.5], ["B", "18f", 0.0522, 0.1762, 0.2332], ["O", "18f", 0.0144, 0.2563, 0.1903], ["O", "18f", 0.0267, 0.8881, 0.1359], ["O", "18f", 0.0458, 0.1486, 0.3815]], "relaxed_in": "r²SCAN", "starting_structure": "a guess, made by putting other elements into another crystal's structure, and relaxing or resizing it with learned potentials"}, "ground_state": {"method": "r²SCAN", "program": "dft", "energy_above_hull_meV_per_atom": 0, "magnetic_order": "none"}, "notes_on_the_results": {"notes": ["By Löwdin's projections, Ga1's p orbital along the axis of Vzz holds 0.41 electrons, and the two across it 0.41 each on average; Ga2's p orbital along the axis of Vzz holds 0.42 electrons, and the two across it 0.44 each on average. These counts move charge from anions to cations, so they compare only between sites with like neighbours, and to about 0.03 electron. In our tests an imbalance of under 0.2 electron followed the gradient poorly.", "Where the asymmetry is near 1, Vzz's sign and axis say little."]}, "run_times": {"this_property": ["r²SCAN single point with electric field gradients (32 atoms, 100 k-points): 12 s on 16 vCPUs (AMD EPYC).", "r²SCAN single point (32 atoms, 100 k-points): 13 s on 16 vCPUs (AMD EPYC).", "Together these used 6.7 vCPU-minutes."]}}